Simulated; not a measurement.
{"formula": "Cu2CdSnTe3S", "space_group": "Cm", "property": "point defect", "of": {"defect": "Te on S's site"}, "method": {"name": "r²SCAN+rVV10 supercell at one k-point, searched from several starting structures in PBEsol, corrected for its size, and set against HSE06's band edges", "program": "VASP 6.6.1, with our DFT code for the band edges and the permittivity, and pydefect 0.10.1 for the correction"}, "notes": ["An electron that might trap itself beside it wasn't sought. Only the nearest neighbours are listed, so longer bonds may be left out.", "The remaining notes are on the crystal's structure and ground state.", "The ground state's two gaps alone don't show whether spin–orbit coupling has inverted the bands.", "r²SCAN+rVV10 puts Cu's and Ag's filled d levels too high, so such a compound's gap is typically 0.6 to 1.1 eV too narrow, and can close."], "caution": "Some of these results are doubtful; see the notes after them.", "values": {"host_band_gap_eV": 0.73, "stable_charges": [0], "transition_levels": [], "formation_energy_with_fermi_level_at_valence_band_top_eV": {"0": -0.03}, "formation_energy_with_fermi_level_in_mid_gap_eV": -0.03, "growth_for_these_energies": {"favours_the_defect": "most", "chemical_potentials_from_elements_at_0_K_eV": {"Te": 0.0, "S": -0.57}, "in_equilibrium_with": ["the phases into which the crystal would decompose, in its place", "solid SnTe from the Materials Project", "solid Cu₃SnS₄ from Alexandria", "solid Cu₅Sn₂Te₇ from the Materials Project"]}}, "structure": {"cell": {"a": 8.544, "b": 8.569, "c": 7.3, "beta": 125.2}, "sites": [["Cu", "4b", 0, 0.2241, 0], ["Cd", "2a", 0.4687, 0, 0.4588], ["Sn", "2a", 0.0053, 0, 0.4693], ["Te", "2a", 0.6062, 0, 0.1873], ["Te", "4b", 0.1336, 0.25, 0.763], ["S", "2a", 0.101, 0, 0.2046]], "relaxed_in": "r²SCAN+rVV10", "starting_structure": "a calculated one from the Open Quantum Materials Database"}, "ground_state": {"method": "r²SCAN+rVV10", "program": "our DFT code", "energy_above_hull_meV_per_atom": 32, "magnetic_order": "none"}, "notes_on_the_results": {"notes": ["Charges from +2 to −2 were calculated, in a supercell of 48 atoms whose images lie 11.3 Å apart. There, at one mean-value k-point, away from Γ, VASP relaxed 15 defect structures with PBEsol, and then, with r²SCAN+rVV10, the best at each charge that the defect held. A relaxation stops, often at its first step in the second functional, once it is predicted to gain under 4 meV more in the first or 8 meV in the second, and that gain is counted. One that runs out of steps may have up to 50 meV left. The size correction (after Kumagai and Oba) uses a static permittivity of 12.5 to 14.3 by axis, from our DFT code's perturbation theory with r²SCAN. That functional gives this crystal a direct gap of only 0.22 eV, so the permittivity is a rough one, from a coarse k-mesh that avoids the points of high symmetry.", "Aligned by the mean electrostatic potential, HSE06's valence-band top lies 0.44 eV below r²SCAN+rVV10's, and its conduction-band bottom 0.11 eV above r²SCAN+rVV10's, whose gap is 0.18 eV with the supercell's settings. These values leave out spin–orbit coupling, which narrows the ground state's gap by 0.08 eV. Unless it is said below, a deep level stays put while those edges move, so its depth changes by that edge's shift.", "The defect is neutral at every Fermi level, with no level in the gap.", "At a charge of 0, it has 2 Cu at 2.54 Å, 1 Sn at 2.76 Å and 1 Cd at 2.79 Å, where S had 2 Cu at 2.28 Å, 1 Sn at 2.49 Å and 1 Cd at 2.57 Å.", "These energies put the crystal 32 meV per atom above its competing phases of other formulas, so it is taken as level with them, which narrows the chemical potentials' range or fixes them.", "When neutral it costs about nothing, so it mixes freely with the host."], "on_the_method": {"known_error": "This sort of defect wasn't checked systematically, but donors' levels deeper than 0.1 eV were 0.4 eV from measured ones on average, and anion vacancies' 0.6 eV; formation energies were 0.5 eV off for Schottky and Frenkel pairs, nearly all in halides, and a like calculation of neutral oxygen vacancies was 0.8 eV off."}}, "run_times": {"this_property": ["Our DFT code, r²SCAN single point, 2 runs (8 atoms): 8 s (45 k-points) and 16 s (180 k-points) on 4 vCPUs (AMD EPYC).", "Our DFT code, r²SCAN single point with band energies (8 atoms, 5×5×5 k-mesh, bands at 172 k-points): 20 s on 16 vCPUs (AMD EPYC).", "Our DFT code, r²SCAN single point with band energies, 2 runs (8 atoms, 5×5×5 k-mesh): 13 s (bands at 10 k-points) and 15 s (bands at 15 k-points) on 4 vCPUs (AMD EPYC).", "Our DFT code, HSE06 single point with band energies, 2 runs (8 atoms, 75 k-points): 96 s (bands at 5 k-points) and 2.2 min (bands at 3 k-points) on 16 vCPUs.", "Our DFT code, HSE06 single point (8 atoms, 75 k-points): 1.9 min on 16 vCPUs (Intel Xeon).", "Our DFT code, r²SCAN single point with band energies (8 atoms, 100 k-points, bands at 4 k-points): 23 s on 4 vCPUs (Intel Xeon 6975P-C).", "Our DFT code, r²SCAN DFPT permittivity and Born charges with their ground state (8 atoms, 45 k-points): 7.6 min on 4 vCPUs (AMD EPYC 9R45).", "Our DFT code, r²SCAN DFPT Γ-point phonons with their ground state (8 atoms, 45 k-points): 41 min on 4 vCPUs (Intel Xeon 6975P-C).", "pydefect, finite-size charge corrections, 12 runs: 2 to 3 s each on 4 vCPUs (AMD EPYC), summing to 30 s.", "Its runs, timed or not, include those on the perfect crystal, and any on an element, but not those behind its hull of competing phases."]}}